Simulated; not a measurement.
{"material": "amorphous Ti₀.₆Ba₀.₄O₁.₆ on 4H-SiC", "family": "amorphous insulators on GaN and silicon carbide", "design": {"channel": "4H-SiC", "host": "Ti", "guest": "Ba", "share": 0.4, "nitrogen": 0}, "what": "one cell of amorphous Ti₀.₆Ba₀.₄O₁.₆", "formula": "Ba15Ti23O61", "method": "Quenched from the melt with the learned potential PET-MAD, which also gave the vibrations, and relaxed with its cell in r²SCAN (our DFT code). The gap with vibrations is from one snapshot, so its difference from the gap at rest is noisy. A gap is at Γ. It passes over one filled level for every 20 anions, and up to as many empty ones that are spread over fewer than ten atoms. The optical permittivity is from r²SCAN in VASP.", "check_against_measurements": {"summary": "Barriers for holes were compared with 18 photoemission values from three groups, mostly of simple oxides on GaN. A change of insulator within one group's values was 0.63 eV off, against 1.03 eV for predicting no change, but among the metal oxides alone it was hardly better than predicting no change. Barriers for electrons failed the same check (1.6 eV off, no better than no change), and oxynitrides, the interface's own dipole and the other properties are unchecked.", "properties": {"barrier for holes": {"bar": "missed, with an error in a change of 0.63 eV, where 0.5 was allowed and predicting no change gives 1.03", "least_change_taken_as_resolved": "0.65 eV"}}, "failed": {"barrier for electrons": "an error in a change of 1.63 eV, against a bar of 0.50 and 1.60 for predicting no change"}}, "known_limit": "Against 12 measured cases on GaN and SiC, ten of this method's conduction edges were within about 0.8 eV, as often high as low. MgO's was about 3 eV too low, and that of an oxide of Al and Ti 1.5 eV too high. So a change in the barrier for electrons between insulators was no better than predicting none.", "caveats": ["By our own rule, a cell is partly crystallised if its cations' strongest Bragg peak is over half a perfect crystal's. Glassy ones have 0.15 to 0.4 of it, and some lie between.", "The hybrid's gaps of these glasses can miss those of real films by about 2 eV either way. Silica's is 9.9 eV against a measured 8.9 (Afanas'ev and Stesmans, 2000), and MgO's barriers on GaN are 2.3 eV for holes and 0.1 for electrons, against a measured 1.2 and 2.8 (Supardan and colleagues, 2019)."], "quench_ps": 14.1, "partly_crystallised": false, "density_g_cm3": 4.359, "optical_permittivity_zz": 3.987, "gap_ev": {"r2scan": 3.325, "hse06": 4.161, "dielectric_dependent_pbe0": 4.936, "dielectric_dependent_pbe0_with_vibrations": 5.193}, "cations": {"Ba": {"anions_around": 6.867, "median_bond_angstrom": 2.754}, "Ti": {"anions_around": 5.174, "median_bond_angstrom": 1.918}}, "largest_force_left_ev_angstrom": 0.029, "structure_from_learned_potential": {"lattice_angstrom": [[11.672, 0.0, 0.0], [0.0, 11.672, 0.0], [0.0, 0.0, 11.672]], "sites_fractional": [["Ba", 0.8332, 0.7457, 0.1744], ["Ba", 0.8323, 0.9634, 0.8889], ["Ba", 0.0935, 0.3192, 0.849], ["Ti", 0.137, 0.8172, 0.1462], ["Ti", 0.5843, 0.8907, 0.1353], ["O", 0.502, 0.9226, 0.8928], ["O", 0.4521, 0.9885, 0.1115], ["Ba", 0.8576, 0.12, 0.4083], ["O", 0.3928, 0.188, 0.0539], ["O", 0.943, 0.2324, 0.6007], ["O", 0.2091, 0.9525, 0.2132], ["O", 0.4428, 0.1319, 0.8114], ["O", 0.1918, 0.6793, 0.6207], ["Ba", 0.3595, 0.2471, 0.4361], ["O", 0.9135, 0.5293, 0.2412], ["O", 0.2988, 0.9763, 0.9702], ["O", 0.7002, 0.3197, 0.5997], ["O", 0.6891, 0.5699, 0.993], ["Ti", 0.2203, 0.7741, 0.7403], ["O", 0.8991, 0.4147, 0.7619], ["Ti", 0.7689, 0.8558, 0.5806], ["O", 0.3281, 0.1255, 0.6088], ["Ba", 0.9677, 0.6169, 0.6644], ["O", 0.6167, 0.1249, 0.9719], ["Ti", 0.356, 0.34, 0.0074], ["O", 0.5747, 0.4925, 0.5701], ["Ti", 0.9859, 0.83, 0.4072], ["Ti", 0.0388, 0.7595, 0.9291], ["O", 0.5092, 0.7108, 0.6046], ["O", 0.269, 0.7627, 0.0865], ["O", 0.7133, 0.9016, 0.7136], ["O", 0.6813, 0.7757, 0.46], ["O", 0.0453, 0.688, 0.0741], ["Ti", 0.5736, 0.3922, 0.6977], ["O", 0.0602, 0.9016, 0.0332], ["Ti", 0.4723, 0.0618, 0.9485], ["Ti", 0.6178, 0.9105, 0.3798], ["O", 0.7082, 0.983, 0.4969], ["O", 0.7491, 0.6858, 0.6455], ["O", 0.6003, 0.7908, 0.2548], ["Ti", 0.8355, 0.2939, 0.6921], ["O", 0.0078, 0.1098, 0.2292], ["O", 0.3445, 0.7531, 0.845], ["O", 0.6428, 0.0047, 0.2524], ["Ba", 0.6141, 0.2211, 0.1948], ["Ba", 0.8999, 0.498, 0.0181], ["Ti", 0.8844, 0.5318, 0.389], ["O", 0.6528, 0.3253, 0.8272], ["Ti", 0.1475, 0.0222, 0.9153], ["O", 0.7234, 0.5389, 0.4171], ["O", 0.8203, 0.183, 0.8064], ["Ba", 0.2954, 0.8122, 0.4264], ["O", 0.9712, 0.4408, 0.4851], ["O", 0.252, 0.4078, 0.0864], ["O", 0.4937, 0.4194, 0.0416], ["O", 0.0982, 0.9553, 0.4171], ["O", 0.9342, 0.6731, 0.433], ["Ti", 0.0906, 0.3264, 0.5115], ["Ti", 0.6632, 0.389, 0.4455], ["Ti", 0.9896, 0.1604, 0.0711], ["O", 0.1769, 0.314, 0.6395], ["O", 0.1073, 0.1821, 0.4339], ["O", 0.2707, 0.8869, 0.6494], ["O", 0.3389, 0.6141, 0.3545], ["O", 0.2738, 0.1453, 0.2655], ["Ba", 0.3405, 0.5317, 0.5623], ["Ti", 0.3749, 0.825, 0.9793], ["Ti", 0.1314, 0.0747, 0.3134], ["Ti", 0.6341, 0.6484, 0.5489], ["O", 0.4412, 0.3241, 0.6611], ["O", 0.7584, 0.3062, 0.3604], ["O", 0.0904, 0.7655, 0.2901], ["O", 0.7066, 0.8738, 0.0485], ["O", 0.7248, 0.3473, 0.028], ["O", 0.8813, 0.8914, 0.3263], ["O", 0.8926, 0.7423, 0.8956], ["O", 0.4974, 0.7627, 0.0512], ["O", 0.0097, 0.1014, 0.9167], ["Ti", 0.6144, 0.4472, 0.9439], ["Ba", 0.4905, 0.5941, 0.2109], ["Ba", 0.1618, 0.5294, 0.2485], ["Ti", 0.2964, 0.0688, 0.1279], ["O", 0.1098, 0.8872, 0.8209], ["O", 0.536, 0.3612, 0.3649], ["O", 0.9274, 0.8684, 0.5644], ["O", 0.1111, 0.6639, 0.8329], ["O", 0.0011, 0.3067, 0.0547], ["O", 0.5505, 0.5089, 0.806], ["Ba", 0.4829, 0.9575, 0.6579], ["Ba", 0.1057, 0.0403, 0.6256], ["O", 0.4792, 0.9377, 0.428], ["Ba", 0.6234, 0.7265, 0.8447], ["O", 0.3124, 0.3337, 0.8593], ["Ti", 0.7361, 0.2195, 0.9373], ["Ti", 0.3328, 0.2118, 0.7337], ["O", 0.1961, 0.3994, 0.4276], ["O", 0.1647, 0.1202, 0.0571], ["O", 0.831, 0.1429, 0.0468], ["O", 0.2062, 0.1247, 0.8088]]}, "structure_after_r2scan": {"lattice_angstrom": [[11.862, -0.155, -0.112], [-0.155, 11.484, -0.124], [-0.112, -0.124, 11.573]], "sites_fractional": [["Ba", 0.7715, 0.7092, 0.2252], ["Ba", 0.8328, 0.9572, 0.9091], ["Ba", 0.089, 0.3243, 0.8453], ["Ti", 0.1354, 0.8024, 0.1413], ["Ti", 0.5764, 0.8936, 0.136], ["O", 0.4955, 0.9265, 0.8932], ["O", 0.4487, 0.9925, 0.1145], ["Ba", 0.864, 0.1255, 0.3985], ["O", 0.3952, 0.1925, 0.0644], ["O", 0.9401, 0.2297, 0.6053], ["O", 0.2068, 0.949, 0.2098], ["O", 0.4331, 0.1413, 0.8193], ["O", 0.1833, 0.6792, 0.6096], ["Ba", 0.3881, 0.2193, 0.4378], ["O", 0.9038, 0.5098, 0.2336], ["O", 0.2964, 0.9777, 0.9692], ["O", 0.6985, 0.3197, 0.602], ["O", 0.6912, 0.5779, 0.9992], ["Ti", 0.2157, 0.7744, 0.7322], ["O", 0.8949, 0.4163, 0.763], ["Ti", 0.7713, 0.8643, 0.5791], ["O", 0.3214, 0.1234, 0.6136], ["Ba", 0.9608, 0.6193, 0.6545], ["O", 0.6171, 0.124, 0.9743], ["Ti", 0.3585, 0.344, 0.0168], ["O", 0.5789, 0.4941, 0.5689], ["Ti", 0.9872, 0.8125, 0.3985], ["Ti", 0.0387, 0.757, 0.9173], ["O", 0.5118, 0.7182, 0.6003], ["O", 0.272, 0.7579, 0.0868], ["O", 0.7218, 0.9116, 0.715], ["O", 0.6784, 0.786, 0.4517], ["O", 0.0474, 0.6809, 0.0632], ["Ti", 0.5751, 0.3918, 0.7004], ["O", 0.0696, 0.896, 0.024], ["Ti", 0.4675, 0.0689, 0.9512], ["Ti", 0.6101, 0.9275, 0.3837], ["O", 0.7168, 0.9942, 0.4935], ["O", 0.7463, 0.6936, 0.6401], ["O", 0.5669, 0.8018, 0.2619], ["Ti", 0.8336, 0.2885, 0.6929], ["O", 0.0091, 0.107, 0.2257], ["O", 0.3383, 0.749, 0.8384], ["O", 0.6433, 0.014, 0.2554], ["Ba", 0.618, 0.2287, 0.1863], ["Ba", 0.902, 0.509, 0.006], ["Ti", 0.8809, 0.4967, 0.3797], ["O", 0.651, 0.323, 0.8275], ["Ti", 0.1457, 0.0229, 0.9169], ["O", 0.7226, 0.5486, 0.4141], ["O", 0.8173, 0.1782, 0.8079], ["Ba", 0.2971, 0.8179, 0.4221], ["O", 0.004, 0.4355, 0.4631], ["O", 0.2817, 0.4295, 0.1108], ["O", 0.502, 0.4164, 0.042], ["O", 0.0994, 0.9472, 0.4141], ["O", 0.9287, 0.6581, 0.4196], ["Ti", 0.1117, 0.3217, 0.5086], ["Ti", 0.6676, 0.3983, 0.4546], ["Ti", 0.994, 0.1685, 0.0721], ["O", 0.1852, 0.3115, 0.6494], ["O", 0.1031, 0.1753, 0.436], ["O", 0.2735, 0.8877, 0.6467], ["O", 0.3297, 0.6137, 0.362], ["O", 0.2693, 0.1438, 0.2709], ["Ba", 0.3454, 0.5351, 0.5685], ["Ti", 0.3699, 0.8253, 0.9733], ["Ti", 0.1304, 0.0654, 0.311], ["Ti", 0.6329, 0.6559, 0.5414], ["O", 0.4403, 0.3258, 0.6647], ["O", 0.7931, 0.3429, 0.3812], ["O", 0.1008, 0.7525, 0.2885], ["O", 0.7019, 0.8621, 0.0632], ["O", 0.7291, 0.3535, 0.0269], ["O", 0.8907, 0.8749, 0.3102], ["O", 0.8957, 0.7363, 0.8758], ["O", 0.4925, 0.7643, 0.0424], ["O", 0.0089, 0.1017, 0.9201], ["Ti", 0.6196, 0.4495, 0.947], ["Ba", 0.4394, 0.6009, 0.1857], ["Ba", 0.1478, 0.5143, 0.2693], ["Ti", 0.2952, 0.0675, 0.1311], ["O", 0.1084, 0.8845, 0.8106], ["O", 0.5562, 0.342, 0.3658], ["O", 0.9259, 0.8641, 0.5568], ["O", 0.109, 0.6565, 0.8247], ["O", 0.0146, 0.3173, 0.0595], ["O", 0.5566, 0.512, 0.8071], ["Ba", 0.4805, 0.9638, 0.6666], ["Ba", 0.0986, 0.0344, 0.6238], ["O", 0.4794, 0.9721, 0.4362], ["Ba", 0.6264, 0.7314, 0.8457], ["O", 0.3044, 0.3408, 0.8711], ["Ti", 0.7367, 0.2196, 0.9363], ["Ti", 0.3215, 0.2191, 0.734], ["O", 0.2267, 0.3796, 0.433], ["O", 0.168, 0.1245, 0.0572], ["O", 0.8349, 0.1539, 0.0494], ["O", 0.2005, 0.1263, 0.8102]]}, "run_times": ["r²SCAN and HSE06 on the channel's crystal in our DFT code (8 atoms): 8 s on 16 vCPUs (Intel Xeon).", "melt, quench and vibrations of the glass with PET-MAD, 6 runs (99 atoms): 2,505 to 2,643 s each on 4 vCPUs (AMD EPYC).", "r²SCAN relaxation of the glass in our DFT code, 6 runs (99 atoms): 275 to 1,051 s each on 16 vCPUs (Intel Xeon).", "levels of the glass in our DFT code, once with HSE06 and twice with dielectric-dependent PBE0, 6 runs (99 atoms): 404 to 877 s each on 16 vCPUs (Intel Xeon).", "melt and quench of the insulator on the channel with PET-MAD, 10 runs (271 atoms): 1,144 to 1,421 s each on 16 vCPUs (AMD EPYC).", "r²SCAN relaxation of the stack in our DFT code, 10 runs (367 atoms): 264 to 917 s each on 16 vCPUs (Intel Xeon)."]}